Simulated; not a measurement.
{"formula": "BaPd2P4", "space_group": "I4/mmm", "property": "phonon-limited electrical resistivity", "method": {"name": "Harmonic phonons and their coupling to the electrons by linear response in r²SCAN, without spin–orbit coupling, and then the Boltzmann equation, whose result our own script scales to the converged plasma energy", "program": "dft", "known_error": "In our tests it gave 0.35 to 1.6 times the measured resistivities of 37 compounds, and typically 0.85 times."}, "notes": ["The mesh of phonons stands for a supercell 11 Å wide. The electrons' smearing of 0.4 eV, with which the phonons were calculated, can hide a weak charge-density wave. For the sums over the Fermi surface, the phonons and their coupling were interpolated onto a much denser mesh.", "The resistivity that is given without an axis is the inverse of the conductivity's mean over directions, the mean free path is a mean too, and the plasma energy a root mean square.", "The mean free path isn't scaled to the converged plasma energy, and its convergence with the mesh for the Fermi surface wasn't checked. With an eighth of the points on the mesh for the Fermi surface, the resistivity comes out within 1%, and the wire's differs by under 1%. The full mesh's density of states is within 3% of the converged one. The phonons' own mesh wasn't refined.", "In our tests on 20 superconductors, λ in r²SCAN was typically 1.5 times the value inferred from experiment."], "structure": {"cell": {"a": 6.845, "c": 5.962}, "sites": [["Ba", "2a", 0, 0, 0], ["Pd", "4d", 0, 0.5, 0.25], ["P", "8j", 0.2732, 0.5, 0]], "relaxed_in": "r²SCAN", "starting_structure": "a calculated one from the Materials Project"}, "values": {"resistivity_300K_microohm_cm": 48, "resistivity_by_axis_300K_microohm_cm": {"a": 40, "c": 82}, "resistivity_rise_300K_percent_per_K": 0.37, "resistivity_77K_microohm_cm": 8.2, "resistivity_of_8nm_wire_along_best_of_three_axes_300K_microohm_cm": 65, "current_weighted_mean_free_path_300K_nm": 6.9, "drude_lifetime_300K_fs": 12, "electronic_thermal_conductivity_by_wiedemann_franz_300K_W_per_m_K": 15, "plasma_energy_eV": 3.0, "plasma_energy_by_axis_eV": {"a": 3.1, "c": 2.6}, "root_mean_square_fermi_speed_1e6_m_per_s": 0.52, "states_of_both_spins_at_fermi_level_per_eV_per_atom": 0.24, "electron_phonon_coupling_lambda": 0.38, "transport_electron_phonon_coupling": 0.41, "phonon_energy_below_which_half_of_the_transport_coupling_lies_meV": 12, "phonon_energy_below_which_half_of_the_resistivity_at_77K_lies_meV": 9.2}, "ground_state": {"method": "r²SCAN", "program": "dft", "energy_above_hull_meV_per_atom": 21, "magnetic_order": "none"}, "notes_on_the_results": {"notes": ["In μΩ cm, the resistivity is 1207 times the transport coupling, λ_tr, over the square of the plasma energy in eV, times 0.94 for how fully 300 K excites the phonons, and times 0.90 for the rest: the current favours the states that scatter least, and the bands change within kT of the Fermi level. The rise with temperature and the value at 77 K are by Ziman's formula, which at 77 K lay 10 to 80% above the full Boltzmann equation in our tests.", "The wire is a square one along a, the best of three directions at right angles, whose walls scatter every electron diffusely. Wires in other directions may differ: in our two tests on cubic metals, they gave up to 7% more in NiAl, and about twice as much in ReO₃."]}, "run_times": {"this_property": ["r²SCAN single point, 2 runs (7 atoms): 6 s (4×4×4 k-mesh) and 22 s (9×9×9 k-mesh) on 4 vCPUs (Intel Xeon).", "r²SCAN relaxation (7 atoms, 256 k-points, 2 steps): 14 s on 4 vCPUs (Intel Xeon).", "r²SCAN DFPT electron–phonon coupling with its ground state, Boltzmann resistivity and Eliashberg equations (7 atoms, 6×6×6 k-mesh, 2×2×2 q-mesh, 16×16×16 fine k- and q-mesh): 28 min on 16 vCPUs (Intel Xeon).", "Together these used 7.5 vCPU-hours."]}}